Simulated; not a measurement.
{"property": "core-level binding energies and their shifts (XPS)", "surface": "bare Si(100), with buckled dimers (p(2×2))", "species": "MgCp2 (bis(cyclopentadienyl)magnesium), adsorbed whole. 2 of its C are each bonded to 1 Si of the surface; its Mg is bonded to 2 Si of the surface. Within the adsorbate 6 Mg–C bonds opened.", "structure_from": "r²SCAN+rVV10 in our DFT code relaxed it, after a search with a learned potential. It's the lowest structure found in which the adsorbate stays whole, and its reactions, which may lead lower, weren't searched for. In that functional it lies at -2.13 eV from the clean slab and the free adsorbate.", "series": ["Core levels after adsorption of the compounds MCp2 on bare Si(100), with buckled dimers (p(2×2)), changing the central atom M", "Core levels after adsorption of MgCp2 on the bare (100) faces of group IV, changing the crystal", "Core levels after adsorption of MgCp2 on Si(100), changing how the surface is ended"], "slab": "The slab was cut from the bulk crystal, with 7 atomic layers and an H-capped back. The lowest 2 layers and their H are held. Here its cell has 56 Si, 26 H, Mg and 10 C in all, on 1.18 nm², which makes 0.85 of the added species per nm². The p(2×2) buckling stands in for the real face's closely related c(4×2).", "definition": "A binding energy is the energy that takes one electron out of that atom's core shell, with the other electrons relaxed and the nuclei held, as in the main line of an X-ray photoelectron spectrum (XPS). It counts from the clean face's vacuum level, with the substrate's own lines held where they are on the clean face, as spectra are aligned in practice. A measured spectrum counts from the sample's Fermi level, and so lies several eV lower, so it's the distances between the lines here, the substrate's included, that compare with one. A shift is this line less the other, so that a positive one is a higher binding energy. Its initial-state part is the change in the depth of the shell's Kohn–Sham level without a hole, and its final-state part is the rest, which is negative where the hole is better screened. Satellites, multiplets and vibrations are left out.", "method": "Plane-wave PAW DFT in VASP 6.6.1, in r²SCAN, HSE06 and PBEsol, all on that one structure, with a cutoff of 450 eV, real-space projectors, Gaussian smearing of 0.05 eV, a shifted 2×2 mesh, and the Coulomb kernel cut off across the vacuum. The PAW files are Si_GW, H, Mg_GW and C. Each energy is the difference of two self-consistent total energies, with and without the hole (ΔSCF). The hole is spherical and has no spin, and the rest of the core is frozen. The runs have no spin. The electron leaves the slab. Our own classical correction turns the thin slab, with a hole in every cell, into a thick solid with one hole. It treats the hole as a charge in a layered dielectric (after Komsa and Pasquarello, Phys. Rev. Lett. 110, 095505, 2013), whose permittivity is the slab's own answer to a field in r²SCAN. With a hole the bands' fillings are held, with few or no empty bands, so VASP's warnings of too few bands and of their order are expected. The energy is minimised until a step gains under 3 meV, or for at most 16 steps (twice, if those still gain over 30), in PBEsol from the ground state's orbitals, and then in each other functional from the last one's. That aims at the state which grows out of the ground state, though where the hole pulls an empty level down, electrons can drift into it. HSE06 took one point of that mesh, plus r²SCAN's change from there to the whole mesh. Charges are Bader's, from critic2, and count the hole's own. They're only a rough guide to a shift, since a hole makes its atom's basin swell, and the border between two atoms of one element moves easily. So a species' gain of Bader electrons overstates what the hole draws from the slab, most of all where its atom is bonded to the surface. A bond here is a distance within about 0.4 Å of the sum of two covalent radii.", "scale": "The calculation gives only differences, so each functional is made to match one measured line of each element, which no shift depends on: Mg 2p3/2 at 49.5 eV from the Fermi level in magnesium (as given by the X-Ray Data Booklet), with HSE06 made to match r²SCAN on MgCp2 gas instead; C 1s at 290.84 eV in CH4 gas (as given by Wang and Chong, 2025); Si 2p3/2 at 107.1 eV in SiH4 gas (our estimate from the 107.3 eV that Ozaki et al., 2016 give for Si 2p, which we take for the doublet's centre). ", "known_errors": "Our lab check was on bare and ended faces of Si, Ge, diamond and SiC, small organic molecules on Si and Ge, and bare III–V faces. r²SCAN missed 31 measured shifts between two lines of one element in one sample by 0.12 eV on average, or 25% of their mean size (HSE06 by 0.12 eV and PBEsol by 0.14 eV), and by 0.6 at most, and had the right sign in 24 of the 25 of 0.2 eV or more. It missed 6 distances between lines of unlike elements by 0.17 eV on average, or 0.06% (HSE06 by 0.16 eV and PBEsol by 0.24 eV), and by 0.3 at most. In a change of those from one species or surface to another it missed by 0.23 eV, or 25% of the changes' mean size. That met our own marks. It had no case like this one, with such a species on this sort of substrate, so these values' errors may be larger. The scale of Mg is set in a metallic crystal, and carries over to other materials less well. On such scales r²SCAN's binding energies of gases were off from measurements by -0.1 to +0.1 eV for Sn, -1.2 to -0.3 eV for Ti, -1.1 to -0.3 eV for Cr, +0.3 to +0.4 eV for Fe and +0.2 to +0.9 eV for Co (at most 0.3%), and no other element was tested. A distance between such a line and another element's has that error too, and shifts between like compounds should be surer. On the molecules by which we chose the PAW files, r²SCAN's shifts differed on average from those of all-electron PySCF, whose whole core relaxes, by 0.29 eV for Mg (12%; 4 molecules; 0.07 eV in the final-state part alone), 0.05 eV for C (1%; 10 molecules; 0.03 eV in the final-state part alone) and 0.18 eV for Si (7%; 6 molecules; 0.11 eV in the final-state part alone). In tests on a few insulators and semiconductors, a line moved by 0.03 eV on average and 0.16 at most with the holes twice as far apart, at the same coverage (21 holes, in PBEsol); by 0.03 eV on average and 0.10 at most with a thicker slab (9 holes, in PBEsol); by 0.01 eV on average and 0.08 at most with a finer k-mesh (15 holes, in PBEsol); by 0.03 eV on average and 0.13 at most with a cutoff of 600 eV and exact projectors (9 holes, in r²SCAN). No shift of a surface species from a free molecule was checked against measurements, and such a one also has the error of the face's vacuum level. The lines are for this coverage, and include the field of the species in the other cells. In three PBEsol tests outside metals, a quarter of the coverage moved a line by 0.14 to 0.37 eV, or 14 to 27% of the species' change to the vacuum level. A line also depends on its structure: bonds 0.02 Å shorter moved one molecule's Hf 4f by 0.22 eV.", "doubts_on_the_structure": ["It counts as whole, but has 6 Mg–C bonds stretched by over 18%, and so has gone part of the way to a reaction."], "substrate": {"about": "Its own lines are of a hole on one atom near the clean slab's middle, which is only 4 Å under its outermost atoms, moved by their initial-state shifts to the mean of that element's atoms there.", "binding_energy_eV": {"Si 2p3/2": {"r²SCAN": 104.24, "HSE06": 104.29, "PBEsol": 104.34}}, "standard_deviation_of_those_atoms'_levels_in_r²SCAN_eV": {"Si": 0.17}, "electronic_permittivity_in_the_slab's_middle_in_r²SCAN": 12.4, "change_of_the_vacuum_level_from_the_clean_face's_in_r²SCAN_eV": -1.36}, "lines": [{"line": "Mg 2p3/2", "atom": "Mg1", "which_is": "Mg in MgCp2, bonded to 4 C, and to 2 Si of the surface", "atoms_like_it_with_itself": 1, "bond_lengths_ang": {"C": [2.42, 2.42, 2.45, 2.46], "surface Si": [2.72, 2.72]}, "height_over_the_clean_face's_outermost_heavy_atom_ang": 1.6, "binding_energy_eV": {"r²SCAN": 56.13, "HSE06": 56.19, "PBEsol": 55.81}, "shifts": [{"from": "free MgCp2's Mg bonded to 10 C", "eV": {"r²SCAN": -0.53, "HSE06": -0.47, "PBEsol": -0.69}, "initial-state_part_in_r²SCAN_eV": 1.97, "final-state_part_in_r²SCAN_eV": -2.5}], "in_r²SCAN": {"bader_charge_without_and_with_the_hole_e": [1.59, 1.52], "species'_gain_of_bader_electrons_with_the_hole": 0.77, "correction_for_the_hole's_images_already_included_eV": 2.61}}, {"line": "C 1s", "atom": "C2", "which_is": "C in MgCp2, bonded to H and 2 C, and to Si of the surface", "atoms_like_it_with_itself": 2, "bond_lengths_ang": {"H": [1.09], "C": [1.47, 1.47], "surface Si": [2.04]}, "height_over_the_clean_face's_outermost_heavy_atom_ang": 1.4, "binding_energy_eV": {"r²SCAN": 289.9, "HSE06": 289.93, "PBEsol": 289.89}, "shifts": [{"from": "free MgCp2's C bonded to H, 2 C and Mg", "eV": {"r²SCAN": -0.07, "HSE06": -0.08, "PBEsol": -0.19}, "initial-state_part_in_r²SCAN_eV": 1.84, "final-state_part_in_r²SCAN_eV": -1.91}], "in_r²SCAN": {"bader_charge_without_and_with_the_hole_e": [-0.55, -1.4], "species'_gain_of_bader_electrons_with_the_hole": 0.31, "correction_for_the_hole's_images_already_included_eV": 2.72}}, {"line": "C 1s", "atom": "C3", "which_is": "C in MgCp2, bonded to H, 2 C and Mg", "atoms_like_it_with_itself": 4, "bond_lengths_ang": {"H": [1.08], "C": [1.38, 1.47], "Mg": [2.45]}, "height_over_the_clean_face's_outermost_heavy_atom_ang": 2.2, "doubt": "Its energy was slow to settle, probably as electrons drifted into a level that the hole pulls down. So every functional's value may include some or all of that transfer, and a measured line may be split, or lie higher. ", "binding_energy_eV": {"r²SCAN": 289.8, "HSE06": 289.94, "PBEsol": 289.78}, "shifts": [{"from": "free MgCp2's C bonded to H, 2 C and Mg", "eV": {"r²SCAN": -0.17, "HSE06": -0.07, "PBEsol": -0.3}, "initial-state_part_in_r²SCAN_eV": 2.01, "final-state_part_in_r²SCAN_eV": -2.18}], "in_r²SCAN": {"bader_charge_without_and_with_the_hole_e": [-0.1, -1.3], "species'_gain_of_bader_electrons_with_the_hole": 0.34, "correction_for_the_hole's_images_already_included_eV": 2.76}}, {"line": "C 1s", "atom": "C4", "which_is": "C in MgCp2, bonded to H and 2 C", "atoms_like_it_with_itself": 4, "bond_lengths_ang": {"H": [1.08], "C": [1.37, 1.47]}, "height_over_the_clean_face's_outermost_heavy_atom_ang": 2.3, "doubt": "Its energy was slow to settle, probably as electrons drifted into a level that the hole pulls down. So every functional's value may include some or all of that transfer, and a measured line may be split, or lie higher. ", "binding_energy_eV": {"r²SCAN": 289.34, "HSE06": 289.45, "PBEsol": 289.32}, "shifts": [{"from": "free MgCp2's C bonded to H, 2 C and Mg", "eV": {"r²SCAN": -0.63, "HSE06": -0.56, "PBEsol": -0.76}, "initial-state_part_in_r²SCAN_eV": 1.6, "final-state_part_in_r²SCAN_eV": -2.23}], "in_r²SCAN": {"bader_charge_without_and_with_the_hole_e": [-0.07, -1.24], "species'_gain_of_bader_electrons_with_the_hole": 0.38, "correction_for_the_hole's_images_already_included_eV": 2.76}}, {"line": "Si 2p3/2", "atom": "Si5", "which_is": "surface Si bonded to 3 Si, and to C of the species", "atoms_like_it_with_itself": 2, "bond_lengths_ang": {"Si": [2.35, 2.36, 2.44], "species C": [2.05]}, "height_over_the_clean_face's_outermost_heavy_atom_ang": -0.4, "binding_energy_eV": {"r²SCAN": 104.62, "HSE06": 104.68, "PBEsol": 104.69}, "shifts": [{"from": "the substrate's own line", "eV": {"r²SCAN": 0.37, "HSE06": 0.39, "PBEsol": 0.35}, "initial-state_part_in_r²SCAN_eV": 0.35, "final-state_part_in_r²SCAN_eV": 0.02}], "in_r²SCAN": {"bader_charge_without_and_with_the_hole_e": [0.2, -0.83], "correction_for_the_hole's_images_already_included_eV": 2.52}}, {"line": "Si 2p3/2", "atom": "Si6", "which_is": "surface Si bonded to 3 Si, and to Mg of the species", "atoms_like_it_with_itself": 2, "bond_lengths_ang": {"Si": [2.38, 2.39, 2.44], "species Mg": [2.72]}, "height_over_the_clean_face's_outermost_heavy_atom_ang": 0.0, "binding_energy_eV": {"r²SCAN": 103.81, "HSE06": 103.89, "PBEsol": 103.98}, "shifts": [{"from": "the substrate's own line", "eV": {"r²SCAN": -0.43, "HSE06": -0.4, "PBEsol": -0.36}, "initial-state_part_in_r²SCAN_eV": -0.36, "final-state_part_in_r²SCAN_eV": -0.07}], "in_r²SCAN": {"bader_charge_without_and_with_the_hole_e": [-0.21, -1.3], "correction_for_the_hole's_images_already_included_eV": 2.49}}], "agreement_of_the_functionals": {"shifts_whose_sign_they_agree_on": 4, "shifts_whose_sign_they_disagree_on": 0, "other_shifts_within_0.1_eV_of_zero_in_one_or_more": 2, "their_mean_span": "0.15 eV, or 40% of the shifts' mean size"}, "clean_face's_top_atoms'_binding_energies_in_r²SCAN_eV": ["Si bonded to 3 Si, 0.0 Å deep: 103.74", "Si bonded to 4 Si, 1.5 Å deep: 104.27", "Si bonded to 3 Si, 0.7 Å deep: 104.46"], "structure": {"about": "In Å, with z along the outward normal. The atoms with lines are numbered, and the rest of the species and the slab's nearest atoms follow.", "cell_ang": [[10.872, 0.0, 0.0], [0.0, 10.872, 0.0], [0.0, 0.0, 24.0]], "atoms": ["Mg1 0.00 0.00 0.00", "C2 -3.03 0.07 -0.18", "C3 -2.17 1.00 0.56", "C4 3.06 1.13 0.66", "Si5 2.26 0.51 -2.00", "Si6 -0.48 -2.11 -1.65", "C 2.23 0.95 1.73", "C 3.02 -0.06 -0.19", "C 2.17 -1.02 0.54", "C 1.70 -0.39 1.68", "H 2.01 1.68 2.50", "H 3.62 2.02 0.42", "H 3.96 -0.47 -0.57", "H 2.03 -2.05 0.26", "H 1.08 -0.86 2.43", "C -3.09 -1.13 0.66", "C -2.26 -0.98 1.73", "C -1.70 0.35 1.69", "H -2.01 2.03 0.30", "H -3.97 0.50 -0.55", "H -3.66 -2.02 0.41", "H -2.05 -1.72 2.48", "H -1.08 0.80 2.45", "Si -2.28 -0.50 -2.00", "Si 4.06 1.52 -3.12", "Si 1.22 -1.29 -3.12", "Si -1.36 -3.88 -2.97", "Si 0.46 2.12 -1.65", "Si -5.06 -3.15 -1.69", "Si 5.04 3.16 -1.69", "Si -4.08 -1.51 -3.11", "Si 2.69 2.73 -4.58", "Si -0.01 0.01 -4.61", "Si -1.25 1.30 -3.11"]}, "run_times": ["the ground state of a slab in VASP, in PBEsol and then r²SCAN, with its answer to a field (93 atoms): 876 s on 16 vCPUs (AMD EPYC).", "the ground state of a slab in VASP, in PBEsol and then r²SCAN and then HSE06 (93 atoms): 628 s on 16 vCPUs (AMD EPYC).", "a core hole of a slab in VASP, in PBEsol and then r²SCAN, 6 runs (93 atoms): 210 to 320 s each on 16 vCPUs (AMD EPYC).", "a core hole of a slab in VASP, in PBEsol and then r²SCAN and then HSE06, 6 runs (93 atoms): 338 to 466 s each on 16 vCPUs (AMD EPYC, Intel Xeon)."]}